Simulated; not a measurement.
{"formula": "Li4InAsO6", "space_group": "C2", "property": "point defect", "of": {"defect": "As on In's site"}, "method": {"name": "r²SCAN supercell at one k-point, searched from several starting structures in PBEsol, relaxed in VASP, given its energies by single points in our DFT code, corrected for its size, and set against HSE06's band edges", "program": "VASP 6.6.1 for the supercells' structures, with our DFT code for their energies, our DFT code for the band edges and the permittivity, and pydefect 0.10.1 for the correction", "known_error": "This sort of defect wasn't checked systematically, but donors' levels deeper than 0.1 eV were 0.4 eV from measured ones on average, and anion vacancies' 0.6 eV; formation energies were 0.5 eV off for Schottky and Frenkel pairs, nearly all in halides, and a like calculation of neutral oxygen vacancies was 0.8 eV off. All those tests but the oxygen vacancies' had VASP's energies for the supercells, and not our DFT code's. The cells weren't relaxed again in our DFT code, which would usually change the energies only slightly. A capture's relaxation and emission peak are more sensitive to that."}, "notes": ["Charges from +2 to 0 were calculated, in a supercell of 96 atoms whose images lie 10.2 Å apart. There, at one mean-value k-point, away from Γ, VASP relaxed ten defect structures with PBEsol, and then, with r²SCAN, the best at each charge that the defect held. A relaxation stops, often at its first step in the second functional, once it is predicted to gain under 4 meV more in the first or 8 meV in the second, and that gain is counted. One that runs out of steps may have up to 50 meV left. The size correction (after Kumagai and Oba) uses a static permittivity of 12.1 to 18.3 by axis.", "The remaining notes are on the crystal's structure and ground state.", "The gap in r²SCAN is typically 20 to 30% too narrow, by our tests."], "caution": "Some of these results are doubtful; see the notes after them.", "structure": {"cell": {"a": 5.172, "b": 9.079, "c": 5.083, "beta": 109.05}, "sites": [["Li", "2a", 0, 0, 0], ["Li", "2a", 0, 0.2927, 0], ["Li", "2a", 0, 0.6666, 0], ["Li", "2b", 0, 0.819, 0.5], ["In", "2b", 0, 0.4836, 0.5], ["As", "2b", 0, 0.152, 0.5], ["O", "4c", 0.218, 0.0094, 0.729], ["O", "4c", 0.2222, 0.1524, 0.2791], ["O", "4c", 0.2166, 0.2977, 0.7289]], "relaxed_in": "r²SCAN", "starting_structure": "a calculated one from the Open Quantum Materials Database"}, "values": {"host_band_gap_eV": 4.89, "stable_charges": [2, 0], "further_charges_may_be_stable": true, "transition_levels": [{"charges": "+2/0", "above_valence_band_eV": 3.08, "below_conduction_band_eV": 1.81}], "formation_energy_with_fermi_level_at_valence_band_top_eV": {"+2": -3.48, "+1": 0.01, "0": 2.67}, "formation_energy_with_fermi_level_in_mid_gap_eV": 1.41, "growth_for_these_energies": {"favours_the_defect": "most", "chemical_potentials_from_elements_at_0_K_eV": {"As": -0.29, "In": -0.49}, "in_equilibrium_with": ["the phases into which the crystal would decompose, in its place", "solid Li₃AsO₄ from the Materials Project", "solid LiInO₂ from the Materials Project", "solid InAs from the Materials Project", "solid In₂O₃ from the Materials Project"]}, "opposite_growth": {"chemical_potentials_from_elements_at_0_K_eV": {"As": -5.03, "In": -3.17}, "in_equilibrium_with": ["the phases into which the crystal would decompose, in its place", "O₂ gas at 1000 K and 1 bar", "solid Li₃AsO₄ from the Materials Project", "solid LiInO₂ from the Materials Project", "solid Li₂O from the Materials Project"], "adds_to_formation_energy_eV": 2.05}, "capture_of_a_carrier": {"charge_before": 0, "captures": "hole", "zero_phonon_line_eV": 2.66, "relaxation_energy_eV": 1.35, "mean_phonon_energy_meV": 66, "huang_rhys_factor": 20.5, "classical_barrier_to_nonradiative_capture_eV": 0.32, "emission_peak_if_radiative_eV": 1.31, "emission_width_at_300_K_eV": 0.76}}, "ground_state": {"method": "r²SCAN", "program": "our DFT code", "energy_above_hull_meV_per_atom": 89, "magnetic_order": "none"}, "notes_on_the_results": {"notes": ["Aligned by the mean electrostatic potential, HSE06's valence-band top lies 0.82 eV below r²SCAN's, and its conduction-band bottom 0.29 eV above r²SCAN's, whose gap is 3.78 eV with the supercell's settings. Unless it is said below, a deep level stays put while those edges move, so its depth changes by that edge's shift.", "The formation energies and levels are from single points in our DFT code with r²SCAN, at the same k-point, on the structures that VASP relaxed: the perfect cell's and the defect's at charges of +2, +1 and 0. The elements' energies are our DFT code's too, as the chemical potentials are. The structures, the spins, the orbitals that decide which states count and the relaxation that follows a capture are VASP's. So are r²SCAN's own gap and band edges above, and the energy by which the perfect crystal traps a carrier, which therefore compares only roughly with the energies here.", "The level (+2/0) takes more than one electron at once (negative U), and there the charge +1 lies 0.42 eV higher.", "At a charge of +2, it has 6 O at 1.87 Å, where In had 6 O at 2.15 Å. At a charge of 0, it has 6 O at 2.04 to 2.27 Å, where In had 6 O at 2.15 Å.", "These energies put the crystal 89 meV per atom above its competing phases of other formulas, so it is taken as level with them, which narrows the chemical potentials' range or fixes them.", "At a charge of 0 the defect can capture a hole from the valence-band top, which frees 2.66 eV. The atoms then move, by 2.3 amu^½ Å in mass-weighted distance, and give 1.35 eV to phonons, so the emission peaks at 1.31 eV. Of that relaxation, 0.47 eV is the correction for the cell's size, mostly for the ions' polarisation beyond it. The motion and its forces are only those within the cell. By the forces that set off that motion, the phonons' mean energy is 66 meV, and so the Huang–Rhys factor is 20. That makes the band 0.70 eV wide at half its height in the cold, and 0.76 eV at 300 K. The two states' parabolas cross 0.32 eV up, which is the classical barrier to capture without light. Any error in HSE06's gap passes into these energies. This capture is at the level (+1/0), 2.66 eV above the valence-band top and 2.23 eV below the conduction-band bottom. That isn't among the levels above, since the state at a charge of +1 misses being stable by 0.42 eV where it comes nearest. In that state, with one unpaired electron and 71% of the atoms' spin on one As and four O, it has 6 O at 2.02 Å, where In had 6 O at 2.15 Å. Stiff modes rule the phonons' mean energy, so the Huang–Rhys factor is a lower bound. The hole is taken from its band's edge, though by this method it first traps itself in this crystal, by 0.71 eV, which would lower the zero-phonon line by as much. In our tests in GaN, this method's emission peaks were 0.15 to 0.9 eV too low.", "No run was made at a negative charge, since the search stops where PBEsol shows no level of the defect's own for more electrons, so such a state isn't ruled out.", "O₂ is taken as no richer than at 1000 K and 1 bar, and all else is at 0 K. With the Fermi level less than 1.74 eV above the valence-band top its energy is below zero, so it would form until it had pushed the Fermi level back. No growth is in equilibrium with so unstable a crystal. Its own atoms' chemical potentials are on average 0.09 eV higher than those that are used, and one element's may be many times that, which would shift the formation energies, but not the levels.", "Only the nearest neighbours are listed, so longer bonds may be left out. HSE06 often makes so wide a gap too narrow, by a few tenths of an eV or, in the widest, by over 2 eV, so levels may lie further from one edge or both than is given, and one just inside the true gap may be missed. The edges' error also passes into the formation energies of charged states, and of those with a shallow or localised carrier."]}, "run_times": {"this_property": ["Our DFT code, r²SCAN single point (12 atoms, 100 k-points): 17 s on 4 vCPUs (Intel Xeon).", "Our DFT code, HSE06 single point with band energies (12 atoms, 48 k-points, bands at 1 k-point): 2.2 min on 16 vCPUs (Intel Xeon).", "Our DFT code, r²SCAN single point with band energies (12 atoms, 192 k-points, bands at 4 k-points): 28 s on 4 vCPUs (Intel Xeon).", "Our DFT code, r²SCAN DFPT Γ-point phonons, permittivity and Born charges with their ground state (12 atoms, 100 k-points, further k-points of its own for the field's response): 37 s on 16 vCPUs (Intel Xeon).", "pydefect, finite-size charge corrections, 10 runs: 1 to 2 s each on 4 vCPUs, summing to 19 s.", "Our DFT code, r²SCAN single point, 4 runs (96 atoms, 1 k-point): from 13 s to 72 s on 4 vCPUs (Intel Xeon), summing to 2.0 min.", "Its runs, timed or not, include those on the perfect crystal, and any on an element, but not those behind its hull of competing phases."]}}